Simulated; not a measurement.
{"formula": "SrCaTe4", "space_group": "P4/nbm", "property": "band gap", "method": {"name": "HSE06, without phonons or spin–orbit coupling, but for the values that name the coupling", "program": "dft", "known_error": "In our tests on 27 semiconductors to which it gave under 1 eV, HSE06 missed the measured gap by 0.2 eV on average."}, "notes": ["HSE06's band edges were sought on its k-mesh, at points where the ground state's bands lie at or near their edges, and where its own levels pointed to a narrower gap. So a place that symmetry doesn't fix is usually taken from those bands, and is only rough.", "The change that spin–orbit coupling makes to the gap is from HSE06 made self-consistent with it.", "In our tests on 16 gaps under 4 eV, HSE06 with the coupling was 0.2 eV narrower than measured on average, and it can be 1 eV narrower in an ionic crystal.", "Coordinates of k are in the reciprocal axes of the conventional cell."], "values": {"band_gap_eV": 0.75, "gap_type": "indirect", "valence_top_at": "Γ", "conduction_bottom_at": "near k = (0.28, 0.28, 0.04)", "least_direct_gap_eV": 1.72, "least_direct_gap_at": "Γ", "band_gap_with_spin_orbit_eV": 0.69, "least_direct_gap_with_spin_orbit_eV": 1.66}, "structure": {"origin_choice": 2, "cell": {"a": 6.93, "c": 8.159}, "sites": [["Sr", "2a", 0.25, 0.25, 0], ["Ca", "2b", 0.25, 0.25, 0.5], ["Te", "8m", 0.1076, 0.8924, 0.2614]], "relaxed_in": "r²SCAN+rVV10", "starting_structure": "a calculated one from the Alexandria database"}, "ground_state": {"method": "r²SCAN+rVV10", "program": "dft", "energy_above_hull_meV_per_atom": 30, "band_gap_eV": 0.4, "band_gap_with_spin_orbit_eV": 0.35, "magnetic_order": "none"}, "run_times": {"this_property": ["HSE06 single point with band energies, 2 runs (12 atoms): 10 s (8 k-points, bands at 1 k-point) and 43 s (54 k-points, bands at 6 k-points) on 16 vCPUs (AMD EPYC).", "HSE06+SOC single point with band energies (12 atoms, 8 k-points, bands at 1 k-point): 30 s on 32 vCPUs (AMD EPYC).", "Together these used 30 vCPU-minutes."]}}